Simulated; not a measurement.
{"formula": "LaPO4", "space_group": "P6_222", "property": "surface energy and band edges", "of": {"face": "(2 1 -3 0)", "terminations": ["O (out of LaPO6), with O at 0.57 Å, half a plane of La2P2O2 at 1.08 Å, O at 1.61 Å, LaPO5 (out of LaPO6) at 2.30 Å and O at 2.77 Å beneath it as cut", "O (out of LaPO6), with O at 0.32 Å, half a plane of La2P2O2 at 1.01 Å, O at 1.71 Å, LaPO5 (out of LaPO6) at 2.21 Å and O at 2.69 Å beneath it as cut"]}, "method": {"name": "r²SCAN on a slab, with HSE06 for the band edges that are marked so", "program": "dft", "known_error": "In our tests on ten faces, ionisation energies were on average 0.4 eV off in HSE06 and 0.8 in r²SCAN, and up to 1.1 and 1.7 too low (MgO), and seven faces' affinities 0.3 and 0.4 eV off on average, and up to 0.9 and 1.2; the surface energy is untested."}, "notes": ["The band edges are the crystal's own, and leave out the face's states in the gap, which either side may hold.", "The cut isn't flat, but goes round some atoms.", "The cut breaks 9.7 La–O (2.47 Å) bonds per nm², for the two new faces together.", "The slab's two sides differ, so its energy and stress are their means, and any pair of numbers is in the order of the terminations.", "The slab is bare and stoichiometric. A learned potential (PET-OMat) chose its cut and starting positions, from which r²SCAN relaxed it, with its middle held. A reconstruction may have been missed.", "The remaining notes are on the crystal's structure and ground state.", "A real form can lie above another if it is made at high pressure or temperature. DFT can also misrank two forms, as r²SCAN puts rutile above anatase, and hcp Co above bcc.", "The gap in r²SCAN is typically 20 to 30% too narrow, by our tests."], "structure": {"cell": {"a": 7.239, "c": 6.464}, "sites": [["La", "3c", 0.5, 0, 0], ["P", "3d", 0.5, 0, 0.5], ["O", "12k", 0.136, 0.4477, 0.3121]], "relaxed_in": "r²SCAN", "starting_structure": "a calculated one from the Materials Project", "slab": {"atoms": 144, "thickness_A": 19.0, "surface_cell": {"a": 6.46, "b": 19.15, "gamma": 90.0}}}, "values": {"mean_surface_energy_J_per_m2": 0.65, "ionisation_energy_eV": [7.56, 7.62], "electron_affinity_eV": [2.0, 2.06], "ionisation_energy_hse06_eV": [8.39, 8.45], "electron_affinity_hse06_eV": [1.35, 1.41], "filled_surface_states_above_valence_top_eV": 0.43, "empty_surface_states_below_conduction_bottom_eV": 0.37, "mean_tensile_surface_stress_averaged_over_directions_N_per_m": 1.2, "outer_atoms_move_out_from_slab_middle_A": [{"O": -0.07}, {"O": -0.02}]}, "ground_state": {"method": "r²SCAN", "program": "dft", "energy_above_hull_meV_per_atom": 36, "magnetic_order": "none"}, "notes_on_the_results": {"notes": ["Another cut of this face gives 0.65 J/m², as the mean of its two sides.", "The remaining notes are on the crystal's structure and ground state.", "The crystal lies 36 meV per atom above another structure of this formula, a measured one (COD 9001647) in space group P2_1/c."]}, "run_times": {"this_property": ["The learned potential PET-OMat, first guess at the structure, which DFT may not use (18 atoms): 8 s on 4 vCPUs (AMD EPYC).", "The learned potential PET-OMat, screening and relaxations of candidate slabs, 3 runs (at most 128 atoms): from 3.0 min (1 face) to 8.3 min (13 faces) on 16 vCPUs, summing to 14 min.", "r²SCAN single point, 13 runs (cell with vacuum): from 10 s (36 atoms, 12 k-points) to 5.3 min (144 atoms, 8 k-points) on 16 vCPUs, summing to 23 min.", "r²SCAN single point, 5 runs: from 23 s (18 atoms, 48 k-points) to 40 s (18 atoms, 88 k-points) on 4 vCPUs (Intel Xeon), summing to 2.8 min.", "r²SCAN relaxation in a fixed cell, 8 runs (cell with vacuum): from 29 s (36 atoms, 9 k-points, 6 steps) to 2.5 min (144 atoms, 3 k-points, 6 steps) on 16 vCPUs (Intel Xeon), summing to 11 min.", "r²SCAN single point with band energies, 4 runs (cell with vacuum): from 67 s (54 atoms, 12 k-points, bands at 20 k-points) to 7.0 min (144 atoms, 8 k-points, bands at 11 k-points) on 16 vCPUs, summing to 15 min.", "r²SCAN single point with band energies, 2 runs (18 atoms, bands at 1 k-point): 9 s (3×3×3 k-mesh) and 12 s (36 k-points) on 4 vCPUs (Intel Xeon).", "HSE06 single point with band energies (18 atoms, 3×3×3 k-mesh, bands at 4 k-points): 17 s on 16 vCPUs (AMD EPYC).", "HSE06 single point, 4 runs (cell with vacuum): from 31 s (36 atoms, 4 k-points) to 2.0 min (90 atoms, 2 k-points) on 16 vCPUs (Intel Xeon), summing to 5.3 min.", "Together these used 19 vCPU-hours.", "These runs were for 4 cuts of its faces together."]}}